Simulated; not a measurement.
{"formula": "SiC", "space_group": "F-43m", "property": "the optical frequencies, with the atoms that move in each", "method": {"name": "lattice dynamics at Γ, starting from the crystal as relaxed in revPBE+D3", "program": "our DFT code", "run_in": "revPBE+D3", "as_run": ["Our DFT code calculated the vibrations at Γ by perturbation theory in revPBE+D3, for the relaxed crystal."], "in_general": "The harmonic frequencies at the zone centre of the primitive cell are calculated in the ground state's own method and magnetic order, for a metal or an insulator. They leave out the longitudinal shift, anharmonicity and the rest of the zone, so they can't show that a crystal is stable. Against 15 or more crystals' measurements, r²SCAN's and HSE06's highest frequency was typically 2 or 3% off, more if soft. Our DFT code gives the force constants, or VASP the forces on displaced atoms, from which our own scripts take them. The scripts impose the crystal's symmetry and the acoustic sum rule, and find the modes."}, "notes": ["Our DFT code calculated the vibrations at Γ by perturbation theory in revPBE+D3, for the relaxed crystal."], "values": {"lowest_optical_vibration_at_Γ_in_cm⁻¹": 807, "highest_vibration_at_Γ_without_the_longitudinal_shift_in_cm⁻¹": 807}, "structure": {"cell": {"a": 4.333}, "sites": [["Si", "4a", 0, 0, 0], ["C", "4c", 0.25, 0.25, 0.25]], "relaxed_in": "revPBE+D3", "starting_structure": "a measured one from the Crystallography Open Database"}, "notes_on_the_results": {"notes": ["Optical vibrations at Γ in cm⁻¹: 807 (×3). Its kinetic energy is 70% C and 30% Si. In a polar crystal these are the transverse frequencies.", "Each element's frequency in cm⁻¹, if one of its atoms moved in every primitive cell, all in step, with the other atoms held, as a root mean square over sites and directions: Si 441 and C 675. That leaves out the forces between an atom and its own copies, the nearest 3.1 Å away, so an atom that moved alone could be far faster. The root mean square of all the frequencies at Γ, with the three acoustic ones as zero, is 570 cm⁻¹."]}, "run_times": {"this_calculation": ["Our DFT code, revPBE+D3 DFPT Γ-point phonons with their ground state (2 atoms, 432 k-points): 2 s on 4 vCPUs (Intel Xeon)."]}}